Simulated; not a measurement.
{"formula": "Re", "space_group": "P6_3/mmc", "property": "sound speeds, the Debye temperature, and rough estimates of the thermal conductivity", "method": {"name": "Christoffel's equation for sound, starting from the crystal as relaxed in vdW-DF-cx", "program": "VASP 6.6.1", "run_in": "vdW-DF-cx", "by_quantity": ["Debye temperature, longitudinal speed of sound, transverse speed of sound: vdW-DF-cx, from the elastic constants"], "in_general": "The elastic constants, from strained cells in the ground state's own method, give the speeds and the Debye temperature. Cahill's model gives the conductivity of a glass, and Slack's formula a rough one for the crystal, with no scattering calculated and the anharmonicity guessed from Poisson's ratio. In our test on 51 measured crystals, with r²SCAN's elastic constants, Slack's was typically off by a factor of 2.6, either way. The ground state's own program gives the stresses. Our own scripts fit the elastic constants to them, and apply the published formulas."}, "values": {"longitudinal_sound_speed_of_a_polycrystal_in_km/s": 5.48, "shear_sound_speed_of_a_polycrystal_in_km/s": 2.95, "Debye_mean_of_the_sound_speeds_in_km/s": 3.29, "highest_sound_speed_in_any_direction_in_km/s": 5.79, "lowest_sound_speed_in_any_direction_in_km/s": 2.8, "acoustic_impedance_of_a_polycrystal_in_MRayl": 116.0, "Debye_temperature_from_the_elastic_constants_in_K": 401, "least_lattice_thermal_conductivity_at_300_K_by_Cahill's_model_in_W/(m_K)": 0.94, "lattice_thermal_conductivity_at_300_K_by_Slack's_formula_in_W/(m_K)": null}, "structure": {"cell": {"a": 2.756, "c": 4.446}, "sites": [["Re", "2c", "1/3", "2/3", 0.25]], "relaxed_in": "vdW-DF-cx", "starting_structure": "a measured one from the Crystallography Open Database"}, "notes_on_the_results": {"notes": ["Sound, from the elastic constants by VASP's vdW-DF-cx: in a polycrystal 5.48 km/s lengthwise and 2.95 in shear, from a bulk modulus of 390 GPa, a shear modulus of 184 GPa and a density of 21.15 g/cm³. Its acoustic impedance is 116.0 MRayl.", "The three waves' speeds in km/s are 5.54, 2.92 and 2.80 along a; 5.79, 2.80 and 2.80 along c. Over all directions they range from 2.80 to 5.79.", "Debye temperature: 401 K, from a mean speed of 3.29 km/s, which is over the single crystal's directions and weights the slowest waves most.", "Cahill's model gives 0.94 W/(m K) at 300 K for the conductivity that its lattice would have as a glass, which is roughly the least that it could have.", "In vdW-DF-cx it is a metal, whose electrons carry and scatter heat, so Slack's estimate is left out."]}, "run_times": {"this_calculation": ["The learned potential PET-OMat, finite-difference Hessian to precondition DFT's relaxation, 4 runs (2 atoms): 1 to 9 s each on 4 vCPUs (AMD EPYC), summing to 20 s.", "VASP, vdW-DF-cx relaxation in a fixed cell for the elastic constants, 4 runs (2 atoms, 16,200 k-points): from 66 s (1 step) to 40 min (10 steps) on 16 vCPUs, summing to 62 min.", "Together these used 17 vCPU-hours."]}}